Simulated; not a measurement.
{"formula": "MnTa4S10", "space_group": "R3m", "property": "Bader charges", "method": {"name": "r²SCAN+rVV10, with Bader's analysis of the density", "program": "our DFT code", "known_error": "In our tests on over 100 crystals, our DFT code's and VASP's mean charges of an element differed by 0.01 e in the median, and by about 0.3 e at most, in perchlorates, where our DFT code's match a calculation with all the electrons."}, "notes": ["Sites are numbered by element in the order of the structure's list, and are given only where an element's atoms differ by 0.05 e or more.", "A Bader charge is not an oxidation state: in a salt it's usually smaller, and in an alloy it also counts how the atoms share the space.", "Our own script averages the atoms' charges, and gives any maximum of the density on a bond between two like atoms of a non-metal or metalloid to those atoms.", "Electrons between the atoms, as in an electride, count as an atom's unless the density has a maximum there.", "The values leave out spin–orbit coupling.", "The remaining notes are on the crystal's structure and ground state.", "Without a U, r²SCAN+rVV10 can turn an insulating sulfide or selenide with moments into a metal, as r²SCAN did GaV₄S₈ in our tests, though most such metals had no gap in HSE06 either.", "r²SCAN+rVV10 can give a metal moments that are too large, or that the real one lacks, and can choose the wrong order."], "caution": "The crystal's structure or ground state is in some doubt; see the notes after the results.", "values": {"mean_charges_e": {"Mn": 1.22, "Ta": 1.86, "S": -0.87}, "charges_of_unlike_sites_e": {"S1": -0.93, "S2": -0.93, "S3": -0.93, "S4": -0.93, "S5": -0.93, "S6": -0.93, "S7": -0.61, "S8": -0.61, "S9": -0.93, "S10": -0.93}, "mean_basin_volumes_Å3": {"Mn": 9.5, "Ta": 12.6, "S": 22.9}}, "structure": {"cell": {"a": 3.32, "c": 90.733}, "sites": [["Mn", "3a", 0, 0, 0], ["Ta", "3a", 0, 0, 0.2002], ["Ta", "3a", 0, 0, 0.3979], ["Ta", "3a", 0, 0, 0.6014], ["Ta", "3a", 0, 0, 0.799], ["S", "3a", 0, 0, 0.0475], ["S", "3a", 0, 0, 0.0818], ["S", "3a", 0, 0, 0.2509], ["S", "3a", 0, 0, 0.2853], ["S", "3a", 0, 0, 0.4485], ["S", "3a", 0, 0, 0.4829], ["S", "3a", 0, 0, 0.6516], ["S", "3a", 0, 0, 0.6818], ["S", "3a", 0, 0, 0.8497], ["S", "3a", 0, 0, 0.8841]], "relaxed_in": "r²SCAN+rVV10", "starting_structure": "a calculated one, made by putting other elements into a structure from the Materials Project or the Crystallography Open Database and relaxing it with the learned potential PET-OMat"}, "ground_state": {"method": "r²SCAN+rVV10", "program": "our DFT code", "energy_above_hull_meV_per_atom": 48, "magnetic_order": "ferrimagnetic", "kind_of_order_is_decided_in_this_method": false}, "notes_on_the_results": {"notes": ["The remaining notes are on the crystal's structure and ground state.", "The magnetic order is undecided, since the states that were compared may fill their orbitals differently."]}, "run_times": {"this_property": ["Our DFT code, r²SCAN+rVV10 single point with Bader charges, with its SCF unconverged (30 atoms, 168 k-points, spin-polarised): 14 min on 16 vCPUs (AMD EPYC).", "Our DFT code, r²SCAN+rVV10 single point with Bader charges (30 atoms, 168 k-points, spin-polarised): 16 min on 32 vCPUs (AMD EPYC).", "Together these used 12 vCPU-hours."]}}